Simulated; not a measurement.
{"formula": "NbNiRuGa", "space_group": "I-4m2", "property": "relaxed structure and formation energy", "method": {"name": "r²SCAN", "program": "dft", "known_error": "On alloys and other crystals with few anions or none in our tests, it missed measured formation enthalpies by 0.05 eV per atom and volumes by 1.5% on average. Its competing phases and elements may have used any of our builds. Put on one zero, their energies agreed within 0.13 meV per atom in nine of ten, but about one magnetic run in fifty ended in another state."}, "notes": ["A learned potential took the relaxation's first steps, and DFT finished it. No distortion of lower symmetry was looked for, except any that an order of spins or orbitals brings, so the crystal may be unstable against one.", "The hull is built from a list of measured and predicted phases of these elements, in the same method. Most of those were relaxed by a learned potential and then loosely by DFT, which in a few left the potential's cell as it was.", "In our tests the cohesive energies of 22 transition metals missed by 0.4 eV per atom on average, and a compound carries its elements' errors in proportion.", "The states at the Fermi level are averaged over about 0.1 eV.", "Our list of phases has no other structure of this formula, so none was compared."], "values": {"formation_energy_eV_per_atom": -0.397, "energy_above_hull_meV_per_atom": 97, "cohesive_energy_eV_per_atom": 5.45, "band_gap_eV": 0.0, "states_at_fermi_level_per_eV_per_atom": 0.19, "unenhanced_sommerfeld_coefficient_mJ_per_K2_per_mol_of_atoms": 0.44, "density_g_per_cm3": 9.61, "volume_Å3_per_atom": 13.93, "magnetic_order": "none", "dimensions_of_bonding": 3, "is_polar": false, "nearest_neighbours_Å": {"Nb–Ni": 2.67, "Nb–Ru": 2.67, "Ni–Ga": 2.67}, "neighbours": {"Nb": "4 Ni at 2.67 Å, 4 Ru at 2.67 Å and 4 Ga at 2.78 Å [cuboctahedron]", "Ni": "4 Nb at 2.67 Å, 4 Ga at 2.67 Å and 4 Ru at 2.78 Å [cuboctahedron]", "Ru": "4 Nb at 2.67 Å, 4 Ga at 2.67 Å and 4 Ni at 2.78 Å [cuboctahedron]", "Ga": "4 Ni at 2.67 Å, 4 Ru at 2.67 Å and 4 Nb at 2.78 Å [cuboctahedron]"}, "shortest_distances_of_other_pairs_Å": {"Nb–Nb": 3.94, "Ni–Ni": 3.94, "Ru–Ru": 3.94, "Ga–Ga": 3.94}, "lowest_mixture_of_other_formulas": [{"formula": "Ni2NbGa", "space_group": "P6_3/mmc", "share_of_atoms": 0.5, "formation_energy_eV_per_atom": -0.4, "structure_is_from": "Alexandria"}, {"formula": "Ru2NbGa", "space_group": "Fm-3m", "share_of_atoms": 0.5, "formation_energy_eV_per_atom": -0.587, "structure_is_from": "the Materials Project"}], "energy_above_that_mixture_meV_per_atom": 97}, "structure": {"cell": {"a": 3.938, "c": 7.185}, "sites": [["Nb", "2a", 0, 0, 0], ["Ni", "2c", 0, 0.5, 0.25], ["Ru", "2d", 0, 0.5, 0.75], ["Ga", "2b", 0, 0, 0.5]], "relaxed_in": "r²SCAN", "before_relaxation": {"source": "a calculated one from the Alexandria database", "space_group": "I-4m2", "cell": {"a": 3.973, "c": 7.271}, "sites": [["Nb", "2a", 0, 0, 0], ["Ni", "2c", 0, 0.5, 0.25], ["Ru", "2d", 0, 0.5, 0.75], ["Ga", "2b", 0, 0, 0.5]]}}, "notes_on_the_results": {"notes": ["The formation energy is relative to bcc Nb, ferromagnetic fcc Ni, hcp Ru and α-Ga.", "No lower state came from starting with parallel or opposed spins.", "It has no gap, as the valence and conduction bands overlap, by at least 0.53 eV."]}, "run_times": {"relaxation_and_ground_state": ["The learned potential PET-OMat, first guess at the structure, which DFT may not use (4 atoms): 7 s on 4 vCPUs (Intel Xeon).", "r²SCAN single point, 8 runs: from 6 s (4 atoms, 144 k-points, spin-polarised) to 18 s (8 atoms, 300 k-points, spin-polarised, light settings) on 4 vCPUs (AMD EPYC), summing to 83 s.", "r²SCAN relaxation (4 atoms, 800 k-points, 5 steps): 14 s on 4 vCPUs (AMD EPYC).", "r²SCAN relaxation (4 atoms, 3,888 k-points, 4 steps): 13 s on 16 vCPUs (AMD EPYC).", "r²SCAN single point with band energies, 3 runs (4 atoms, 800 k-points): from 6 s (bands at 6 k-points) to 16 s (bands at 336 k-points) on 4 vCPUs (AMD EPYC), summing to 30 s.", "r²SCAN single point with band energies (4 atoms, 800 k-points, bands at 1,196 k-points): 19 s on 16 vCPUs (AMD EPYC).", "Together these used 17 vCPU-minutes."]}}